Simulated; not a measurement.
{"formula": "FeIr5In4", "space_group": "P4/mmm", "property": "magnetocrystalline anisotropy and orbital moments", "method": {"name": "r²SCAN with spin–orbit coupling, in the projected form, by second variation, summed by tetrahedra", "program": "dft", "known_error": "On 20 ferromagnetic metals in our tests, given their measured structures and orders, it had the measured easy direction for 16 and the anisotropy constant within a factor of two for 10, but another order can reverse its sign. r²SCAN has no unique form for spins that can tilt. On 60 random magnets with small cells, in the DFT code but with smearing, older PAW data and coarser k-meshes, the spin–orbit part in its multicollinear form, which we trust less, differed from the projected form's by a median of 21%, and had the other sign for 6. In the projected form, second variation came within 10% of self-consistent runs for 56 of the 58 of those that had both."}, "notes": ["These values belong to the calculated collinear order, which may well not be the real one, and another order would have others.", "With so heavy an element, second variation can be a third off a self-consistent result.", "The anisotropy is for 0 K, and includes the dipolar energy. We haven't tested the orbital moments against measurements.", "An element's sites are numbered as they come in the structure.", "The remaining notes are on the crystal's structure and ground state.", "r²SCAN puts the magnetic metals Cr, Fe and Co too low in energy beside many of their compounds, so one that has been made can seem unstable, most of all where that element is among its competing phases.", "r²SCAN can give a metal moments that are too large, or that the real one lacks, and can choose the wrong order."], "caution": "The crystal's structure or ground state is in some doubt; see the notes after the results.", "structure": {"cell": {"a": 3.051, "c": 17.336}, "sites": [["Fe", "1a", 0, 0, 0], ["Ir", "1d", 0.5, 0.5, 0.5], ["Ir", "2h", 0.5, 0.5, 0.0839], ["Ir", "2h", 0.5, 0.5, 0.2928], ["In", "2g", 0, 0, 0.1901], ["In", "2g", 0, 0, 0.3966]], "relaxed_in": "r²SCAN", "starting_structure": "a guess, made by putting other elements into a known structure and scaling its cell"}, "values": {"anisotropy_constant_MJ_per_m3": 0.88, "anisotropy_energy_meV_per_magnetic_atom": 0.89, "easy_axis": "c", "direction_is_clear_of_the_k_point_error": true, "orbital_moments_μB": {"spins along c": {"Fe": 0.098, "Ir2": 0.078}, "spins along [110]": {"Fe": 0.075, "Ir2": 0.072}}}, "ground_state": {"method": "r²SCAN", "program": "dft", "energy_above_hull_meV_per_atom": 72, "magnetic_order": "antiferromagnetic", "kind_of_order_is_decided_in_this_method": false}, "notes_on_the_results": {"notes": ["In the calculated order, spins are parallel out to 17.26 Å, and opposed in all of the Fe–Fe pairs at 17.34 Å and in all at 17.60 Å. The real crystal's pattern can be another.", "Spin–orbit coupling is added to the collinear state by second variation. In r²SCAN the spin moments within atomic spheres are Fe ±3.42, Ir2 ±0.54 μB. The magnetic atoms are taken to be those of Fe.", "The easy axis is c. Spins at right angles to it, along [110], cost 0.89 meV per magnetic atom more, so K = 0.88 MJ/m³, to within about 0.11 from the k-points and how they are summed. Within the plane, [110] is easier than a by 0.13 meV per magnetic atom.", "In meV per magnetic atom, the energy along [110] less that along c is made of +0.86 from spin–orbit coupling in second variation with smearing, +0.22 from removing the smearing and −0.19 from the dipolar fields between the atoms (without a sample's shape). Half the change in each element's spin–orbit energy is Fe +0.49, Ir −0.32, In +0.15. That splits what two elements cause together equally between them, and would add up to the first part if second order were exact. Here the shares add up to +0.32, which is far from it, so they are at best a rough guide to which element causes the anisotropy.", "Orbital moments are means over a site's atoms, projected on orthogonalised (Löwdin) atomic orbitals, in second variation, and positive where parallel to the atom's spin.", "The dipolar part is summed over the spin density of the run without spin–orbit coupling. It leaves out each atom's field on itself, taking an atom to be all the points that lie nearest to it.", "In its projected form, r²SCAN sees the spin density only along the direction that is being tested, so a tilt of the spins away from that direction has no exchange field.", "By the DFT code's own check, second variation's spin–orbit part may be off even in sign, through terms of higher order in the coupling or too coarse a k-mesh.", "The finest k-mesh has 4,374 points. The directions' energies are summed on it by tetrahedra, which have no smearing but converge more slowly with the k-mesh. The density, the spin and orbital moments and the elements' shares have a Gaussian smearing of 0.1 eV. The PAW data and the cutoff, of 627 eV, are the defaults of the DFT code.", "The remaining notes are on the crystal's structure and ground state.", "The magnetic order is undecided, since the lowest states are too close to rank with confidence."]}, "run_times": {"this_property": ["r²SCAN single point (20 atoms, 162 k-points, spin-polarised): 37 s on 8 vCPUs (Intel Xeon).", "NumPy and SciPy, dipolar sum over the spin density: 10 s on 8 vCPUs (Intel Xeon).", "r²SCAN single point with force-theorem magnetic anisotropy, continued from the converged state, 3 runs (20 atoms, 162 k-points, spin-polarised): from 2.0 min to 11 min (4,374-point k-mesh for the non-self-consistent bands) on 8 vCPUs (Intel Xeon), summing to 19 min.", "Together these used 2.6 vCPU-hours."]}}